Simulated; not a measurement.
{"formula": "LiFeO2", "space_group": "Pna2_1", "property": "magnetic ordering temperature, exchange couplings and magnons", "method": {"name": "r²SCAN linear response, with a classical Monte Carlo", "program": "The DFT code and UppASD 6.0.2", "known_error": "On insulators it came within a fifth of the measured ordering temperature for 10 of 16 in our first test, but within a quarter for only 3 of 11 in a second, where it gave 0.5 to 5 times the measured one."}, "notes": ["The spins are turned slightly, with all the electrons free to relax, and the energy is mapped on E = −Σ J e·e over pairs of unit vectors, so a positive J favours parallel spins.", "The magnons are from linear spin-wave theory without anisotropy.", "The response is on a k-mesh of 108 points, with 172 empty bands and a smearing of 0.05 eV.", "The response leaves out the U with which the crystal was relaxed.", "The Curie–Weiss temperature is much rougher than an ordering temperature, and can have the wrong sign where couplings compete.", "A coupling's neighbours are the number of such pairs that an atom of its first site has, on average.", "With the same couplings, quantum spins S would have mean-field and Curie–Weiss temperatures (S + 1)/S times as large as these classical ones.", "For Cr, Mn, Fe and Ni, r²SCAN's couplings are about 1.1 to 1.7 times too strong (judging by Alaei et al., arXiv:2504.15764). Classical spins order too low, which partly hides that in the temperature.", "The remaining notes are on the crystal's structure and ground state.", "In our tests on oxides, the gap in r²SCAN with a U missed measured ones by 0.5 eV on average, and was about as often too wide as too narrow.", "r²SCAN+U can choose the wrong magnetic order, or give one to a crystal that really has none."], "caution": "The crystal's structure or ground state is in some doubt; see the notes after the results.", "structure": {"cell": {"a": 5.484, "b": 6.37, "c": 5.055}, "sites": [["Li", "4a", 0.0821, 0.1245, 0], ["Fe", "4a", 0.0854, 0.6262, 0.004], ["O", "4a", 0.0735, 0.6146, 0.3754], ["O", "4a", 0.0892, 0.1354, 0.3936]], "relaxed_in": "r²SCAN+U (U = 2.5 eV on Fe)", "starting_structure": "a calculated one from the Materials Cloud three-dimensional crystals database, as copied in the data set Massive Atomic Diversity"}, "values": {"neel_temperature_K": 843, "mean_field_temperature_K": 1320, "curie_weiss_temperature_K": -1280, "model_keeps_the_order": true, "magnon_bandwidth_meV": 150, "fastest_magnon_speed_km_per_s": 46, "slowest_magnon_speed_km_per_s": 35, "mean_spins_with_what_they_induce_μB": {"Fe": 4.64}, "chief_couplings": [{"pair": "Fe–Fe", "distance_Å": 3.14, "neighbours": 2, "spins": "opposed", "J_meV": -79.0}, {"pair": "Fe–Fe", "distance_Å": 3.16, "neighbours": 2, "spins": "opposed", "J_meV": -88.7}, {"pair": "Fe–Fe", "distance_Å": 5.48, "neighbours": 4, "spins": "parallel", "J_meV": 1.2}, {"pair": "Fe–Fe", "distance_Å": 5.48, "neighbours": 2, "spins": "parallel", "J_meV": 0.6}, {"pair": "Fe–Fe", "distance_Å": 5.48, "neighbours": 2, "spins": "opposed", "J_meV": 0.2}]}, "measured": ["Measured on LiFeO2 (γ (Q_I), tetragonal, ordered, I41/amd): Néel temperature 315 K.", "Measured on LiFeO2 (β (Q_II), tetragonal): Néel temperature 42 K."], "ground_state": {"method": "r²SCAN+U", "program": "dft", "energy_above_hull_meV_per_atom": 12, "magnetic_order": "antiferromagnetic"}, "notes_on_the_results": {"notes": ["In this calculation it is an insulator.", "All of one atom's couplings add up to: Fe +341 meV. In such a sum each counts as positive where it favours this order. The model fades them out between 7 and 14 Å, and each sum is of the faded ones, though the chief couplings are given whole. In the model, parallel spins lie 336 meV per spin above this order, with the structure held.", "In the model this order is stable against every small turn, so no spiral, canting or other order lies lower.", "The remaining notes are on the crystal's structure and ground state.", "The crystal lies 12 meV per atom above another structure of this formula, one from the Materials Project in space group I4_1/amd."]}, "run_times": {"this_property": ["r²SCAN single point (16 atoms, 96 k-points, spin-polarised, light settings): 21 s on 4 vCPUs (AMD EPYC).", "r²SCAN single point with exchange couplings (16 atoms, 108 k-points, spin-polarised): 4.2 min on 16 vCPUs (AMD EPYC).", "UppASD, classical Heisenberg Monte Carlo temperature scan with the model's ground state and spin waves (4 spins and 540 couplings per cell, supercells of some thousands of spins): 19 s on 16 vCPUs (AMD EPYC).", "Together these used 73 vCPU-minutes."]}}